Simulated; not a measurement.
{"formula": "Sr2CdBr6", "space_group": "P-3", "property": "Bader charges", "method": {"name": "r²SCAN+rVV10, with Bader's analysis of the density", "program": "our DFT code", "known_error": "In our tests on over 100 crystals, our DFT code's and VASP's mean charges of an element differed by 0.01 e in the median, and by about 0.3 e at most, in perchlorates, where our DFT code's match a calculation with all the electrons."}, "notes": ["A Bader charge is not an oxidation state: in a salt it's usually smaller, and in an alloy it also counts how the atoms share the space.", "Our own script averages the atoms' charges, and gives any maximum of the density on a bond between two like atoms of a non-metal or metalloid to those atoms.", "The remaining notes are on the crystal's structure and ground state.", "The gap of a halide in r²SCAN+rVV10 is typically 25 to 35% too narrow, by our tests."], "caution": "The crystal's structure or ground state is in some doubt; see the notes after the results.", "structure": {"cell": {"a": 7.63, "c": 5.111}, "sites": [["Sr", "2d", "1/3", "2/3", 0.24], ["Cd", "1a", 0, 0, 0], ["Br", "6g", 0.0877, 0.3656, 0.7513]], "relaxed_in": "r²SCAN+rVV10", "starting_structure": "a calculated one, made by putting other elements into a structure from the Materials Project or the Crystallography Open Database and relaxing it with the learned potential PET-OMat"}, "values": {"mean_charges_e": {"Sr": 1.61, "Cd": 1.11, "Br": -0.72}, "mean_basin_volumes_Å3": {"Sr": 19.4, "Cd": 18.4, "Br": 33.4}}, "ground_state": {"method": "r²SCAN+rVV10", "program": "our DFT code", "energy_above_hull_meV_per_atom": 38, "magnetic_order": "none"}, "notes_on_the_results": {"notes": ["The remaining notes are on the crystal's structure and ground state.", "The crystal's relaxation moved far from the starting structure.", "The crystal's strongest bonds, judged by their lengths, formed layers before its relaxation, and now form a three-dimensional network."]}, "run_times": {"this_property": ["Our DFT code, r²SCAN+rVV10 single point with Bader charges (9 atoms, 162 k-points): 33 s on 4 vCPUs (Intel Xeon)."]}}